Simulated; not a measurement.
{"formula": "LaAm5N6", "space_group": "C2/m", "property": "orbital make-up of the electronic states", "method": {"name": "r²SCAN, with Löwdin's projections of the states", "program": "our DFT code", "known_error": "In our tests on 61 crystals, our DFT code and VASP agreed within 0.05 eV on a centre and 1 point on a share nine times in ten, but another choice of orbitals often changes a share by 10 to 60% of itself, and typically moves a centre by 0.1 eV, or by 0.3 for an early metal's d and 0.7 for a metal's p."}, "notes": ["Our DFT code projects the states on free atoms' orbitals, made orthogonal by Löwdin's method, and our own script averages over energy, so counts and shares are approximate.", "A shell's centre is the mean energy of the middle 80% of its filled states, over all its element's atoms, and its marks are the means around their 10% and 90% points. Its count includes its share of the bonds, so a formally empty shell has one too.", "What a shell has below the lowest energy that is counted, as in the 2s bands of N, O and F, is left out, so its count can be short.", "Energies are from the Fermi level, and states are counted down to −12 eV. A shell may have gaps between its marks, so its centre is a mean and needn't be a level. Weight in a distant band can pull a mark far out, and the centre too.", "In reality the 5f states of Am are much changed by spin–orbit coupling and by correlation, which are left out, so their figures are only a rough guide.", "Densities of states are of both spins, and are converged to about 5%, except beside narrow peaks and in dips. Those at the Fermi level are averaged over about 0.1 eV, so beside a steep edge they take in its tail.", "The rest of the states lies in shells that aren't named, such as most elements' outer s, or in no orbital, as between the atoms. Most metals' empty p shells aren't projected on, so their neighbours' counts and shares take in part of that weight.", "The d shells of La and Am are wide enough to take in part of the neighbours' states, so their weight in the filled states and at the Fermi level can be too high.", "The f shell of La is empty in the free atom, so its count is mixed in from other states, and its weight in the filled states and at the Fermi level depends much on the projection.", "The remaining notes are on the crystal's structure and ground state.", "Nearly all the compounds of Am from which the hull is built are copies of like elements' compounds, so a missing competing phase is likelier than usual.", "A partly filled 5f shell has several states in r²SCAN, and a calculation can end in one that is up to 0.1 eV per atom above the lowest, with another gap and another ranking of the magnetic orders. In our tests, r²SCAN's volumes for metals with moments on americium ran from 4 to 15% too large. In our tests against measurement, r²SCAN bound trivalent americium too weakly, by about 0.8 eV for each Am atom, and tetravalent by 0.4. So it can make americium divalent where it really isn't.", "The ground state's moments on americium are the spins alone, without the orbital moments that spin–orbit coupling brings. In trivalent americium, the usual kind, the orbital moment cancels the spin, so americium may really have no moment.", "DFT can miss strong correlation in the 5f bands of americium, so the real states at the Fermi level may be quite different.", "r²SCAN can give a metal moments that are too large, or that the real one lacks, and can choose the wrong order."], "caution": "The crystal's structure or ground state is in some doubt; see the notes after the results.", "structure": {"cell": {"a": 6.182, "b": 10.71, "c": 6.179, "beta": 109.48}, "sites": [["La", "2a", 0, 0, 0], ["Am", "2d", 0, 0.5, 0.5], ["Am", "4g", 0, 0.3334, 0], ["Am", "4h", 0, 0.1684, 0.5], ["N", "4i", 0.2611, 0, 0.739], ["N", "8j", 0.2402, 0.325, 0.7455]], "relaxed_in": "r²SCAN", "starting_structure": "a guess, made by putting other elements into another crystal's structure, with its cell estimated from like compounds, by learned potentials and a fit to DFT's volumes"}, "values": {"filled_shells": {"La 5d": {"electrons_per_atom": 1.4, "centre_eV": -2.47, "lower_mark_eV": -4.1, "upper_mark_eV": -0.8}, "La 4f": {"electrons_per_atom": 0.2, "centre_eV": -2.13, "lower_mark_eV": -3.6, "upper_mark_eV": -0.5}, "Am 6d": {"electrons_per_atom": 1.4, "centre_eV": -2.54, "lower_mark_eV": -4.0, "upper_mark_eV": -0.7}, "Am 5f": {"electrons_per_atom": 6.3, "centre_eV": -0.74, "lower_mark_eV": -2.0, "upper_mark_eV": -0.2}, "N 2p": {"electrons_per_atom": 3.8, "centre_eV": -2.58, "lower_mark_eV": -3.8, "upper_mark_eV": -1.5}}, "states_at_the_fermi_level_per_eV_per_atom": 0.79, "mean_states_per_eV_per_atom_in_ranges_from_the_fermi_level": {"−1.5 to 0 eV": 1.75, "−0.3 to 0 eV": 1.38, "0 to 0.3 eV": 0.55, "0 to 1.5 eV": 0.38}, "shares_at_the_fermi_level_percent": {"Am 5f": 77, "Am 6d": 10, "N 2p": 9, "La 5d": 2, "the rest": 2}, "states_at_the_fermi_level_per_eV_per_atom_of_its_element": {"La 5d": 0.17, "La 4f": 0.031, "Am 6d": 0.19, "Am 5f": 1.45, "N 2p": 0.14}}, "ground_state": {"method": "r²SCAN", "program": "our DFT code", "energy_above_hull_meV_per_atom": 15, "magnetic_order": "ferromagnetic"}, "notes_on_the_results": {"notes": ["Within 1.5 eV of the Fermi level the density of states, per eV and atom and averaged over about 0.1 eV, is highest (3.51) at −0.90 eV. It stays above half of that from −1.03 to −0.23 eV. Within 1.5 eV of the Fermi level it is lowest (0.27) at +1.10 eV.", "The remaining notes are on the crystal's structure and ground state.", "Spin–orbit coupling takes the ground state's density of states at the Fermi level from 0.79 to 1.07 per eV per atom. So large a change may come from a sharp peak, and is then unreliable."]}, "run_times": {"this_property": ["Our DFT code, r²SCAN single point with density of states (12 atoms, 294 k-points, 1,859-point k-mesh for the density of states, spin-polarised): 2.6 min on 16 vCPUs (Intel Xeon)."]}}